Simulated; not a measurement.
{"formula": "SrAl2SiS6", "space_group": "C2/c", "property": "Bader charges", "method": {"name": "r²SCAN+rVV10, with Bader's analysis of the density", "program": "our DFT code", "known_error": "In our tests on over 100 crystals, our DFT code's and VASP's mean charges of an element differed by 0.01 e in the median, and by about 0.3 e at most, in perchlorates, where our DFT code's match a calculation with all the electrons."}, "notes": ["Sites are numbered by element in the order of the structure's list, and are given only where an element's atoms differ by 0.05 e or more.", "A Bader charge is not an oxidation state: in a salt it's usually smaller, and in an alloy it also counts how the atoms share the space.", "Our own script averages the atoms' charges, and gives any maximum of the density on a bond between two like atoms of a non-metal or metalloid to those atoms.", "The remaining notes are on the crystal's structure and ground state.", "The gap in r²SCAN+rVV10 is typically 20 to 30% too narrow, by our tests."], "values": {"mean_charges_e": {"Sr": 1.6, "Al": 2.36, "Si": 2.68, "S": -1.5}, "charges_of_unlike_sites_e": {"S1": -1.44, "S2": -1.48, "S3": -1.57}, "mean_basin_volumes_Å3": {"Sr": 20.2, "Al": 5.2, "Si": 6.0, "S": 34.7}}, "structure": {"cell": {"a": 12.425, "b": 13.017, "c": 6.716, "beta": 115.27}, "sites": [["Sr", "4e", 0, 0.1463, 0.25], ["Al", "8f", 0.2349, 0.0854, 0.8668], ["Si", "4e", 0, 0.6962, 0.25], ["S", "8f", 0.0745, 0.3837, 0.0545], ["S", "8f", 0.1397, 0.2312, 0.6952], ["S", "8f", 0.1589, 0.0333, 0.0946]], "relaxed_in": "r²SCAN+rVV10", "starting_structure": "a calculated one from the Alexandria database"}, "ground_state": {"method": "r²SCAN+rVV10", "program": "our DFT code", "energy_above_hull_meV_per_atom": 81, "magnetic_order": "none"}, "run_times": {"this_property": ["Our DFT code, r²SCAN+rVV10 single point with Bader charges (20 atoms, 90 k-points): 16 s on 16 vCPUs (AMD EPYC)."]}}